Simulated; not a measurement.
{"formula": "CdZn4Te4S", "space_group": "Imm2", "property": "point defect", "of": {"defect": "N on Te's site", "site": ["Te", "4d", 0, 0.3045, 0.3023]}, "method": {"name": "r²SCAN+rVV10 supercell at one k-point, searched from several starting structures in PBEsol, corrected for its size, and set against HSE06's band edges", "program": "VASP 6.6.1, with our DFT code for the band edges and the permittivity, and pydefect 0.10.1 for the correction", "known_error": "Twenty-four acceptors' levels were 0.26 eV from measured ones on average, and mostly too deep; formation energies were 0.5 eV off for Schottky and Frenkel pairs, nearly all in halides, and a like calculation of neutral oxygen vacancies was 0.8 eV off."}, "notes": ["Only the nearest neighbours are listed, so longer bonds may be left out.", "The remaining notes are on the crystal's structure and ground state.", "The gap in r²SCAN+rVV10 is typically 20 to 30% too narrow, by our tests.", "With spin–orbit coupling a gap in r²SCAN+rVV10 is usually too narrow, so it needn't be nearer the real one than the gap without."], "caution": "Some of these results are doubtful; see the notes after them.", "structure": {"cell": {"a": 4.276, "b": 21.19, "c": 6.039}, "sites": [["Cd", "2a", 0, 0, 0], ["Zn", "4d", 0, 0.2031, 0.0543], ["Zn", "4d", 0, 0.4078, 0.0528], ["Te", "4d", 0, 0.1009, 0.3018], ["Te", "4d", 0, 0.3045, 0.3023], ["S", "2b", 0, 0.5, 0.2638]], "relaxed_in": "r²SCAN+rVV10", "starting_structure": "a calculated one, made by putting other elements into a structure from the Materials Project or the Crystallography Open Database and relaxing it with the learned potential PET-OMat"}, "values": {"stable_charges": null, "transition_levels": null, "formation_energy_with_fermi_level_at_valence_band_top_eV": null, "formation_energy_with_fermi_level_in_mid_gap_eV": null}, "ground_state": {"method": "r²SCAN+rVV10", "program": "our DFT code", "energy_above_hull_meV_per_atom": 28, "magnetic_order": "none"}, "notes_on_the_results": {"notes": ["Charges from +1 to −1 were calculated, in a supercell of 50 atoms whose images lie 10.5 Å apart. There, at one mean-value k-point, away from Γ, VASP relaxed nine defect structures with PBEsol, and then, with r²SCAN+rVV10, the best at each charge that the defect held. A relaxation stops, often at its first step in the second functional, once it is predicted to gain under 4 meV more in the first or 8 meV in the second, and that gain is counted. One that runs out of steps may have up to 50 meV left. The size correction (after Kumagai and Oba) uses a static permittivity of 10.2 to 10.3 by axis. Of two sites it is on the one that is lowest at a charge of −1, by 0.09 eV in PBEsol. Its other charges were started only there, and on another site its levels may differ.", "The band edges are HSE06's, by our DFT code, 2.0 eV apart. Aligned by the mean electrostatic potential, HSE06's valence-band top lies 0.26 eV below r²SCAN+rVV10's, and its conduction-band bottom 0.21 eV above r²SCAN+rVV10's, whose gap is 1.54 eV with the supercell's settings. These values leave out spin–orbit coupling, which narrows the ground state's gap by 0.20 eV. Unless it is said below, a deep level stays put while those edges move, so its depth changes by that edge's shift.", "The defect's levels aren't settled, since at a charge of +1 the whole cell rearranged. Started from the same rearrangement, the perfect supercell gains nothing that matters in PBEsol, so the rearrangement is the defect's own, and reaches too far for this cell.", "The study goes on without counting those runs of the defect, so none of the numbers below is settled. That leaves no calculated state at a charge of +1, though one there may be stable. It may lie far lower, so any formation energy below may be far too high, and any charge beyond those that were calculated is a guess. As the Fermi level rises through the gap, the defect's charge goes from 0 to −1. (0/−1) is shallow: no deeper state of its hole was found, and a hydrogen-like model with a calculated band mass of 0.37 free-electron masses binds it by roughly 0.047 eV.", "At a charge of −1, it has 4 Zn at 1.98 Å, where Te had 4 Zn at 2.62 to 2.66 Å.", "Formation energy, not settled: 1.79 eV with the Fermi level in mid-gap (2.75 eV at the valence-band top and 0.79 eV at the conduction-band bottom), under the conditions of growth that favour the defect most, with chemical potentials, counted from the elements at 0 K, of −1.03 eV for N and −1.03 eV for Te, in equilibrium with elemental Cd, N₂ gas at 1000 K and 1 bar and solid CdTe from the Materials Project. These energies put the crystal 28 meV per atom above its competing phases of other formulas, which is within the functional's error, so it is taken as level with them, which narrows the chemical potentials' range or fixes them.", "At a charge of +1 at least one starting structure didn't settle, or rearranged the whole cell, and is left out.", "These further numbers aren't settled. A state at a charge of +1 isn't counted, since the whole cell rearranged. If it is counted, then by r²SCAN+rVV10's own states, at +1 and −1, the uncounted state at a charge of +1 misses being stable by 1.90 eV."]}, "run_times": {"this_property": ["Our DFT code, r²SCAN single point (10 atoms, 36 k-points): 5 s on 4 vCPUs (AMD EPYC 9R45).", "Our DFT code, r²SCAN single point (10 atoms, 200 k-points): 8 s on 16 vCPUs (Intel Xeon).", "Our DFT code, r²SCAN single point with band energies, 3 runs (10 atoms): from 15 s (36 k-points, bands at 4 k-points) to 32 s (36 k-points, bands at 60 k-points) on 4 vCPUs (Intel Xeon), summing to 68 s.", "Our DFT code, HSE06 single point with band energies (10 atoms, 48 k-points, bands at 1 k-point): 57 s on 16 vCPUs (AMD EPYC).", "Our DFT code, r²SCAN DFPT Γ-point phonons, permittivity and Born charges with their ground state (10 atoms, 64 k-points, 432-point k-mesh for the density and further k-points of its own for the field's response): 7 s on one H100 GPU.", "pydefect, finite-size charge corrections, 9 runs: 2 to 4 s each on 4 vCPUs, summing to 23 s.", "Its runs, timed or not, include those on the perfect crystal, and any on an element, but not those behind its hull of competing phases."]}}